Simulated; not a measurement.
{"formula": "In6WO12", "space_group": "R-3", "property": "point defect", "of": {"defect": "Mg on In's site"}, "method": {"name": "r²SCAN supercell at one k-point, searched from several starting structures in PBEsol, relaxed in VASP, given its energies by single points in our DFT code, corrected for its size, and set against HSE06's band edges, with VASP's changes of energy in a larger supercell of 152 atoms", "program": "VASP 6.6.1 for the supercells' structures, with our DFT code for their energies, our DFT code for the band edges and the permittivity, and pydefect 0.10.1 for the correction", "known_error": "Twenty-four acceptors' levels were 0.26 eV from measured ones on average, and mostly too deep; formation energies were 0.5 eV off for Schottky and Frenkel pairs, nearly all in halides, and a like calculation of neutral oxygen vacancies was 0.8 eV off; those tests had no larger supercell, with which 21 acceptors' error fell from 0.22 to 0.16 eV. All those tests but the oxygen vacancies' had VASP's energies for the supercells, and not our DFT code's. The cells weren't relaxed again in our DFT code, which would usually change the energies only slightly."}, "notes": ["Charges from +3 to −1 were calculated, in a supercell of 76 atoms whose images lie 9.5 Å apart. There, at one mean-value k-point, away from Γ, VASP relaxed 43 defect structures with PBEsol, and then, with r²SCAN, the best at each charge that the defect held. A relaxation stops, often at its first step in the second functional, once it is predicted to gain under 4 meV more in the first or 8 meV in the second, and that gain is counted. One that runs out of steps may have up to 50 meV left. The size correction (after Kumagai and Oba) uses a static permittivity of 18 to 45 by axis.", "This Mg has no valence electron left to give once the defect's charge is −1, so at +1 the further holes are on the host's atoms. Only the nearest neighbours are listed, so longer bonds may be left out. In such a compound of W, HSE06's gap may be too wide as well as too narrow, and the levels' depths err with it. The edges' error also passes into the formation energies of charged states, and of those with a shallow or localised carrier.", "The remaining notes are on the crystal's structure and ground state.", "The gap in r²SCAN is typically 20 to 30% too narrow, by our tests."], "caution": "Some of these results are doubtful; see the notes after them.", "values": {"host_band_gap_eV": 3.7, "stable_charges": [2, 1, -1], "transition_levels": [{"charges": "+2/+1", "above_valence_band_eV": 1.26, "below_conduction_band_eV": 2.44}, {"charges": "+1/-1", "above_valence_band_eV": 1.29, "below_conduction_band_eV": 2.4}], "formation_energy_with_fermi_level_at_valence_band_top_eV": {"+2": -0.38, "+1": null, "-1": 3.48}, "formation_energy_with_fermi_level_in_mid_gap_eV": 1.63, "growth_for_these_energies": {"favours_the_defect": "most", "chemical_potentials_from_elements_at_0_K_eV": {"Mg": -5.57, "In": -2.98}, "in_equilibrium_with": ["the phases into which the crystal would decompose, in its place", "O₂ gas at 1000 K and 1 bar", "solid In₂O₃ from the Materials Project", "solid In₂WO₆ (structure by analogy)", "solid MgWO₄ from the Materials Project"]}, "unpaired_electrons": {"+2": 1, "+1": null, "-1": 0}}, "structure": {"cell": {"a": 9.517, "c": 8.951}, "sites": [["In", "18f", 0.0331, 0.2492, 0.6442], ["W", "3a", 0, 0, 0], ["O", "18f", 0.0167, 0.1766, 0.8813], ["O", "18f", 0.0193, 0.2186, 0.3945]], "relaxed_in": "r²SCAN", "starting_structure": "a measured one from the Crystallography Open Database"}, "ground_state": {"method": "r²SCAN", "program": "our DFT code", "energy_above_hull_meV_per_atom": 7, "magnetic_order": "none"}, "notes_on_the_results": {"notes": ["Aligned by the mean electrostatic potential, HSE06's valence-band top lies 0.75 eV below r²SCAN's, and its conduction-band bottom 0.24 eV above r²SCAN's, whose gap is 2.71 eV with the supercell's settings. These values leave out spin–orbit coupling, which hardly changes the ground state's gap. Unless it is said below, a deep level stays put while those edges move, so its depth changes by that edge's shift.", "The formation energies and levels are from single points in our DFT code with r²SCAN, at the same k-point, on the structures that VASP relaxed: the perfect cell's and the defect's at charges of +3, +2, +1 and −1, and also as the trapped hole distorts it. The elements' energies are our DFT code's too, as the chemical potentials are. The structures, the spins, the orbitals that decide which states count, the changes in the larger supercell and the relaxation that follows a capture are VASP's. So are r²SCAN's own gap and band edges above.", "With r²SCAN, VASP also relaxed the states that are stable or nearly so in a larger supercell, of 152 atoms whose images lie 12.5 Å apart, and corrected them likewise. That changed their energies by +0.06 eV at +2, −0.05 eV at +1, −0.03 eV at 0 with the hole trapped and −0.03 eV at −1. The results include those changes, while the structures, the relaxation that follows a capture and any other state's energy are the first cell's. A still larger cell might move (+2/+1) by up to as much again, either way.", "The level (+1/−1) takes more than one electron at once (negative U), and there the charge 0 lies 0.29 eV higher with its hole self-trapped (and its self-interaction taken out).", "At a charge of −1, it has 6 O at 2.01 to 2.46 Å, where In had 6 O at 2.07 to 2.29 Å. At a charge of +1, it has 6 O at 1.99 to 2.24 Å, where In had 6 O at 2.07 to 2.29 Å, and lies 0.3 Å off the site, and 2 O atoms have moved 0.8 to 0.9 Å off their sites, and two O have formed a bond of 1.51 Å. At a charge of +2, with one unpaired electron and 86% of the atoms' spin on two O, it has 6 O at 1.98 to 2.20 Å, where In had 6 O at 2.07 to 2.29 Å, and lies 0.4 Å off the site, and 2 O atoms have moved 0.8 to 0.9 Å off their sites, and two O have formed a bond of 1.36 Å.", "These energies put the crystal 7 meV per atom above its competing phases of other formulas, which is within the functional's error, so it is taken as level with them, which narrows the chemical potentials' range or fixes them.", "The following capture's numbers are only for information, and aren't settled, since one of its two states is never stable. At a charge of 0 the defect can capture an electron from the conduction-band bottom, which frees 2.70 eV. The atoms then move, by 4.2 amu^½ Å in mass-weighted distance, and give 1.48 eV to phonons, so the emission peaks at 1.22 eV. Of that relaxation, 0.34 eV is the correction for the cell's size, mostly for the ions' polarisation beyond it. The motion and its forces are only those within the cell. By the forces that set off that motion, the phonons' mean energy is 48 meV, and so the Huang–Rhys factor is 31. That makes the band 0.63 eV wide at half its height in the cold, and 0.73 eV at 300 K. The two states' parabolas cross 0.25 eV up, which is the classical barrier to capture without light. Any error in HSE06's gap passes into these energies. This capture is at the level (0/−1), 1.00 eV above the valence-band top and 2.70 eV below the conduction-band bottom. That isn't among the levels above, since the state at a charge of 0 misses being stable by 0.29 eV where it comes nearest. In that state the hole traps itself. It is shared by two O, which close from 2.78 to 2.38 Å and hold 57% and 31% of its orbital.", "With the Fermi level at the valence-band top, the formation energy is 2.48 eV at a charge of 0. By these runs that charge is never stable.", "O₂ is taken as no richer than at 1000 K and 1 bar, and all else is at 0 K. With the Fermi level near enough to the valence-band top, or less than 0.22 eV below the conduction-band bottom, its energy is below zero, so it would form until it had pushed the Fermi level back.", "With two or more holes, this defect may have a lower structure than the search found, since two O atoms can then bond, and not every pair was tried. So the values that this is likeliest to change aren't given, and the others are for the structures that were found."]}, "run_times": {"this_property": ["Our DFT code, r²SCAN single point, 7 runs: from 5 s (19 atoms, 54 k-points) to 1.9 min (76 atoms, 1 k-point, spin-polarised, charged cell) on 4 vCPUs (Intel Xeon), summing to 5.8 min.", "Our DFT code, HSE06 single point with band energies (19 atoms, 54 k-points, bands at 2 k-points): 58 s on 16 vCPUs (AMD EPYC).", "Our DFT code, r²SCAN single point with band energies, 2 runs (19 atoms, 100 k-points): 14 s (bands at 4 k-points) and 46 s (bands at 14 k-points) on 4 vCPUs (Intel Xeon).", "Our DFT code, r²SCAN DFPT Γ-point phonons, permittivity and Born charges with their ground state (19 atoms, 81 k-points, further k-points of its own for the field's response): 52 s on 16 vCPUs (AMD EPYC).", "pydefect, finite-size charge corrections, 57 runs: 2 to 5 s each on 4 vCPUs, summing to 2.5 min.", "Its runs, timed or not, include those on the perfect crystal, and any on an element, but not those behind its hull of competing phases."]}}